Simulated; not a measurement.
{"formula": "HgCl", "space_group": "I4/mmm", "property": "relaxed structure and ground state", "method": {"name": "PBEsol", "program": "dft", "in_general": "The crystal is relaxed with density functional theory in a plane-wave PAW code, using PBEsol, a GGA functional, with spin. DFT starts from a learned potential's guess (PET-MAD or PET-OMat) where that lies near the starting structure, and from the starting structure too where the guess goes far. A few collinear magnetic orders are tried wherever a moment survives, and the relaxation keeps the starting symmetry unless such an order lowers it. All this is at 0 K, for perfectly ordered crystals, without zero-point energy, spin–orbit coupling, a Hubbard U or long-range dispersion forces."}, "structure": {"cell": {"a": 4.447, "c": 10.934}, "sites": [["Hg", "4e", 0, 0, 0.117], ["Cl", "4e", 0, 0, 0.3387]], "relaxed_in": "PBEsol", "starting_structure": "a measured one from the Crystallography Open Database", "before_relaxation": {"space_group": "I4/mmm", "cell": {"a": 4.479, "c": 10.905}, "sites": [["Hg", "4e", 0, 0, 0.119], ["Cl", "4e", 0, 0, 0.3356]]}}, "values": {"volume_Å3_per_atom": 27.03, "density_g_per_cm3": 7.25, "formation_energy_eV_per_atom": -0.581, "band_gap_eV": 2.45, "least_direct_gap_eV": 3.15, "magnetic_order": "none"}, "measured": ["Measured at an unlisted temperature: a = 4.479 Å and c = 10.905 Å (Calos et al., Zeitschrift für Kristallographie 187, 305, 1989; COD 9008395). The relaxed volume is 1.2% smaller. In the measured cell, the relaxed fractional coordinates put every atom within 0.04 Å of its measured place."], "notes_on_the_results": {"notes": ["Relaxed HgCl: space group I4/mmm, 4 atoms in the primitive cell, 27.03 Å³ per atom, 7.25 g/cm³", "Neighbours: Hg has 5 Cl (1 at 2.42 and 4 at 3.18 Å) and 1 Hg at 2.56 Å. Cl has 5 Hg (1 at 2.42 and 4 at 3.18 Å).", "The strongest bonds, judged by their lengths, form separate Hg₂Cl₂ groups, and the shortest contact between those is Hg–Cl at 3.18 Å.", "Formation energy: −0.581 eV per atom, from solid Hg (space group R-3m) and Cl₂ molecules.", "Magnetism: no moments survive from a start with parallel spins.", "Band gap (PBEsol): 2.45 eV, indirect, from the zone-boundary point k = (0.5, 0, 0.5) to a point near k = (0, 0, 0.71). The least direct gap is 3.15 eV, at a point near k = (0.02, 0.02, 0.79). Here k is in the reciprocal axes of the conventional cell."]}, "run_times": {"this_calculation": ["PBEsol single point (4 atoms, 75 k-points, spin-polarised): 3 s on 4 vCPUs (Intel Xeon).", "PBEsol relaxation, 2 runs (4 atoms): 11 s (400 k-points, 2 steps) and 16 s (75 k-points, 10 steps) on 4 vCPUs (Intel Xeon).", "PBEsol single point with band energies, 3 runs (4 atoms, 75 k-points): from 3 s (bands at 62 k-points) to 4 s (bands at 28 k-points) on 4 vCPUs (Intel Xeon), summing to 10 s.", "Together these used 2.7 vCPU-minutes."]}}